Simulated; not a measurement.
{"material": "amorphous B₄₅Al₃₂P₂₃ oxide", "nominal_atomic_percent": {"Al": 11.72, "B": 16.48, "O": 63.37, "P": 8.42}, "how_its_cells_were_made": "The learned potential PET-MAD-S 1.6 cooled 6 melts of about 98 atoms (starting temperature 3700 to 4200 K) at 100 to 120 K/ps, with its pressure corrected to DFT's, to 45% of their starting temperature, and then to 300 K in a few ps. VASP, in r²SCAN+rVV10 without spin, then relaxed each glass's atoms and volume at 0 K. Springs kept the hot anions from pairing. So fast a quench leaves more disorder than a real glass has, and the composition may really crystallise or unmix.", "cell": "Number 6 of 6. One cell's values scatter about the glass's.", "atoms_in_the_cell": {"Al": 11, "B": 16, "O": 63, "P": 9}, "structure": {"method": "A learned potential's quench, last relaxed in r²SCAN+rVV10 by our DFT code.", "cubic_cell_side_angstrom": 11.032, "positions_angstrom": {"Al": [[0.9, 3.19, 3.75], [0.22, 6.97, 5.52], [10.94, 8.95, 7.62], [5.14, 1.17, 5.12], [7.83, 6.76, 2.7], [4.29, 7.7, 4.3], [9.36, 4.96, 0.39], [8.45, 1.7, 9.57], [3.85, 1.22, 0.3], [9.41, 4.05, 5.23], [6.76, 10.17, 0.29]], "B": [[7.77, 4.85, 6.94], [8.08, 9.55, 2.91], [2.21, 8.52, 9.11], [6.49, 1.53, 0.43], [3.06, 1.26, 3.04], [9.21, 6.53, 6.68], [3.88, 3.45, 6.48], [1.31, 0.44, 4.56], [0.94, 5.91, 0.25], [5.31, 3.35, 10.63], [5.71, 10.32, 7.23], [3.11, 6.97, 10.86], [7.26, 4.36, 9.97], [10.47, 1.69, 5.72], [2.44, 2.05, 7.92], [1.98, 9.17, 5.25]], "O": [[0.86, 8.73, 5.95], [0.76, 6.72, 1.42], [5.07, 10.56, 8.49], [6.88, 9.6, 7.37], [5.23, 10.76, 6.1], [10.81, 2.37, 2.6], [8.39, 10.44, 4.0], [3.85, 4.78, 6.02], [1.27, 1.99, 8.63], [6.47, 6.82, 1.59], [0.44, 10.73, 8.03], [4.16, 1.01, 3.72], [5.7, 7.57, 5.33], [7.93, 3.31, 9.4], [7.22, 5.97, 4.14], [9.08, 1.48, 5.16], [2.83, 3.2, 7.36], [6.75, 1.31, 4.41], [7.92, 5.35, 10.62], [11.01, 7.26, 3.7], [8.63, 5.65, 7.64], [0.33, 4.84, 3.04], [2.84, 9.49, 8.24], [9.42, 6.07, 1.98], [1.65, 5.91, 5.56], [1.96, 10.31, 4.46], [10.32, 7.34, 7.02], [5.51, 0.54, 0.54], [8.11, 7.37, 6.04], [5.85, 4.36, 9.9], [9.1, 3.35, 1.08], [1.82, 1.51, 3.82], [6.2, 2.84, 0.6], [3.16, 0.88, 7.72], [10.97, 5.15, 10.86], [3.22, 0.08, 10.12], [9.87, 5.72, 5.52], [6.55, 5.49, 6.5], [8.49, 1.51, 2.67], [2.44, 3.93, 4.2], [2.18, 5.99, 10.74], [8.37, 8.29, 3.17], [3.09, 8.07, 10.06], [0.95, 8.25, 8.91], [4.13, 6.81, 0.76], [10.89, 3.02, 5.23], [10.29, 1.77, 7.17], [10.17, 1.3, 9.58], [2.9, 1.33, 1.71], [4.14, 2.71, 10.45], [4.74, 8.27, 2.7], [3.6, 6.12, 3.96], [7.9, 0.55, 8.34], [7.57, 10.06, 1.8], [0.25, 0.61, 5.36], [9.26, 9.45, 8.05], [7.65, 0.99, 11.0], [3.1, 8.47, 5.23], [5.53, 8.86, 0.4], [4.75, 2.56, 6.05], [7.53, 9.58, 9.83], [8.89, 3.79, 3.54], [8.12, 3.72, 6.33]], "P": [[8.15, 0.91, 4.12], [6.88, 6.63, 5.49], [9.37, 2.82, 2.47], [5.26, 7.73, 1.36], [3.55, 10.76, 8.69], [11.03, 1.1, 8.34], [2.84, 5.22, 4.92], [10.92, 6.22, 2.62], [7.95, 10.04, 8.44]]}}, "density": {"method": "The volume that VASP's r²SCAN+rVV10 gave after the learned potential's quench.", "known_error": "It was 4% from the measured density (root mean square) in 45 oxide glasses and dense films.", "g_per_cm3": 2.17}, "thermal_conductivity": {"method": "Calculated by the harmonic theory of Allen and Feldman, in r²SCAN+rVV10 without spin, by our plane-wave PAW DFT code. That relaxed the cell's atoms again at its volume, to 0.003 eV/Å, and found its force constants by perturbation theory, at 500 eV and Γ. They were interpolated to 4×4×4 wavevectors, with the long-ranged forces of the Born charges. A mode's diffusivity sums its couplings to the others by the heat flux, and we gave that sum's delta function a Gaussian's standard deviation of 1.8 meV, which is four spacings of the lower half of the modes. The modes have Bose–Einstein statistics, and the structure is frozen at every temperature. Anharmonicity, the long free paths of sound waves, any electrons' heat and a film's interfaces are left out.", "known_error": "It usually reads low, and it failed its check on films. For about 55 bulk oxide glasses at room temperature, it gave a median 0.8 of the measured value, and 0.65 to 1.1 for eight in ten. About a quarter of those were measured as diffusivities, which we multiplied by our own heat capacities. For 19 oxide and nitride films the median was 0.8 too, but that range was 0.5 to 1.6, and it predicted the changes between one laboratory's films no better than assuming none. In–Zn and In–Ga–Zn oxides read 0.45 to 0.75, and no oxide of Hf or Zr could be checked. Other temperatures are nearly unchecked, and the cold values can be much lower still, as Si₃N₄'s was at 100 K.", "at_300_k_w_per_m_k": 0.631, "along_x_y_and_z_at_300_k_w_per_m_k": [0.844, 0.564, 0.486], "by_temperature_w_per_m_k": {"100 K": 0.318, "150 K": 0.433, "200 K": 0.517, "250 K": 0.581, "300 K": 0.631, "400 K": 0.704, "500 K": 0.752, "600 K": 0.786}}, "dielectric_response": {"method": "Perturbation theory in r²SCAN+rVV10 by our DFT code, on a shifted 2×2×2 mesh, with the ions' part from the harmonic modes at Γ. One soft mode can dominate that part in a cell.", "known_error": "These weren't themselves checked against measurements. In 356 oxide cells both constants were a median 2% above those of a method in VASP, whose static constant erred by about 25% against measured oxides. That one was 1.6 to 1.8 times too high for five of nine films with much La or Zr, and only 0.4 to 0.6 of the four highest measured constants, those of Nb₂O₅, SrTa₂O₆, LaLuO₃ and a bismuth borate.", "electronic_dielectric_constant": 2.17, "static_dielectric_constant": 3.96, "mean_born_charges_e": {"Al": 2.79, "B": 2.18, "O": -1.53, "P": 3.43}}, "run_times": ["r²SCAN+rVV10 relaxation, perturbation theory with a field and Allen–Feldman sums in our DFT code (99 atoms): 390 s on 16 vCPUs (AMD EPYC)."]}